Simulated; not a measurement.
{"property": "migration barrier of a dopant or an impurity", "host": "Pt", "host_structure": "fcc", "guest": "Mo", "defect": "Mo on a site of Pt, paired with a vacancy of Pt", "definition": "The highest point of the lowest path that was found on which the guest can travel without end in at least one direction, counted from the defect's lowest form (a form is a relaxed local minimum). As for diffusion in equilibrium, the path needn't pass through that form, though a guest that starts there has to get out of it first. Only paths on which the vacancy stays within 4.0 Å of the guest's site count, so the path has any way that the vacancy needs round the guest as well as their exchange. It leaves out the energy to form the vacancy.", "method": "Plane-wave PAW DFT in our DFT code, on the host's r²SCAN lattice, with the supercell fixed and all atoms free. Forms were relaxed from many starts and joined by climbing-image elastic bands, in r²SCAN at 420 eV, in 108 sites with 2×2×2 k-points. In all it took 7 relaxations and 7 bands in r²SCAN. r²SCAN's barrier is from single points on the deciding structures, at 520 eV with 4×4×4 k-points. It has no spin polarisation. There is no zero-point, thermal, spin–orbit or added dispersion term.", "known_errors": "r²SCAN missed 10 measured activation energies of solutes in Cu and Al by 0.23 eV on average (at worst 0.56 too low). No other host was checked. The search can miss a lower form or path. A second one, with other random starts and twice the effort, moved 3 of 97 barriers by over 0.1 eV. VASP, on the same structures, came within 0.02 eV of 18 r²SCAN barriers of closed-shell defects in hosts with a gap, on average, and 0.11 at worst.", "migration_barrier_eV": {"r2SCAN": 2.65}, "r2SCAN_barrier_is_for_travel": "in all three dimensions", "highest_hop_in_which_the_guest_moves": {"top_over_the_lowest_form_eV": {"r2SCAN": 2.65}, "top_over_its_own_lower_end_in_r2SCAN_as_relaxed_eV": 2.54}, "diffusion_by_thermal_vacancies": {"about": "The activation energy is the formation energy, less the binding (positive if they attract), plus the migration barrier, all in r²SCAN.", "r2SCAN_vacancy_formation_eV": 0.58, "r2SCAN_binding_of_the_lowest_pair_eV": 0.09, "r2SCAN_activation_energy_eV": 3.14}, "directions": {"about": "These are r²SCAN's as relaxed, and those by extent count from form A. Directions and planes are in the conventional cell, and stand for their equivalents, which together may span more dimensions than one path does. All but the lowest had a lighter search, and so are upper bounds.", "r2SCAN_barriers_by_extent_of_travel_eV": {"in all three dimensions": 2.76}}, "path": {"about": "Structures and energies here are r²SCAN's as relaxed, before the final single points, and energies count from form A. A letter stands for all of a form's copies by symmetry, and a hop may be taken either way. Up to five of the lowest forms are listed, with those on the path. Other atoms than those named may lie well off their sites.", "forms": {"A": {"r2SCAN_energy_eV": 0.0, "is": "Mo on a site of Pt, with a site of Pt empty 3.9 Å from its own. Nearest to the guest are 12 Pt at 2.72 to 2.76 Å."}, "B": {"r2SCAN_energy_eV": 0.22, "is": "Mo on a site of Pt, with a site of Pt empty 2.8 Å from its own. Nearest to the guest are 11 Pt at 2.69 to 2.74 Å."}}, "hops": [{"hop": 1, "between": ["B", "A"], "largest_moves": "Pt by 2.7 Å", "r2SCAN_energies_along_it_eV": [0.22, 0.56, 1.57, 1.39, 0.92, 0.35, 0.0]}, {"hop": 2, "between": ["B", "B"], "largest_moves": "Mo by 2.8 Å", "r2SCAN_energies_along_it_eV": [0.22, 0.67, 1.98, 2.76, 1.98, 0.67, 0.22], "is_the_highest": true}], "a_sequence_of_hops_that_repeats": [1, 2, 1], "at_the_highest_saddle": "Nearest to the guest are 6 Pt at 2.47 to 2.70 Å."}, "r2SCAN_as_relaxed_by_sites_in_the_supercell_eV": {"108": 2.76}, "structures": {"about": "The cells are the host's r²SCAN ones. The atoms are those within 4.5 Å of the guest, in Å from it, as r²SCAN relaxed them. The saddle needn't lie beside the lowest form.", "space_group": "Fm-3m (225)", "conventional_cell_ang": [[3.94, 0.0, 0.0], [0.0, 3.94, 0.0], [0.0, 0.0, 3.94]], "supercell_ang": [[0.0, 0.0, 11.82], [11.82, 0.0, 0.0], [0.0, 11.82, 0.0]], "lowest_form": ["Mo 0.00 0.00 0.00", "Pt -1.95 0.00 1.89", "Pt -1.95 -1.89 0.00", "Pt -1.95 1.89 0.00", "Pt -1.95 0.00 -1.90", "Pt 0.01 -1.93 -1.93", "Pt 0.01 1.93 1.93", "Pt 0.01 -1.93 1.93", "Pt 0.01 1.93 -1.93", "Pt 1.96 -1.94 0.00", "Pt 1.96 1.94 0.00", "Pt 1.96 0.00 1.94", "Pt 1.96 0.00 -1.94", "Pt 0.03 -3.96 0.00", "Pt 0.03 0.00 -3.96", "Pt 0.03 3.96 0.00", "Pt 0.03 0.00 3.96", "Pt 4.00 0.00 0.00"], "highest_saddle": ["Mo 0.00 0.00 0.00", "Pt -0.82 0.82 2.17", "Pt -0.82 0.83 -2.17", "Pt 1.12 -1.12 -1.97", "Pt 1.12 -1.12 1.97", "Pt -0.69 2.61 0.00", "Pt -2.61 0.69 0.00", "Pt 3.03 -1.07 0.00", "Pt 1.07 -3.03 0.00", "Pt 1.16 2.73 1.96", "Pt -2.73 -1.16 1.96", "Pt -2.73 -1.16 -1.96", "Pt 1.16 2.73 -1.96", "Pt 3.07 0.81 1.95", "Pt 3.07 0.81 -1.95", "Pt -0.81 -3.07 1.95", "Pt -0.81 -3.07 -1.95", "Pt 3.07 2.72 0.00", "Pt -2.72 -3.07 0.00", "Pt -0.82 -1.19 -4.00", "Pt -0.82 -1.19 4.00", "Pt 1.19 0.82 -4.00", "Pt 1.19 0.82 4.00", "Pt -2.76 2.76 1.96", "Pt -2.76 2.76 -1.96"]}, "warnings_in_any_run_including_those_set_aside": {"cutoff_below_recommended": "The cutoff of 420 eV is below the recommended 500 eV."}, "run_times": ["a stretch of the search, which is many r²SCAN relaxations and elastic bands, in our DFT code, 2 runs (107 atoms): 1,006 to 6,539 s each on 16 vCPUs (AMD EPYC).", "r²SCAN single point, at the higher cutoff and on the finer mesh, in our DFT code, 3 runs (107 atoms): 638 to 707 s each on 16 vCPUs (AMD EPYC).", "r²SCAN relaxation and single point of a cell without the pair, in our DFT code, 3 runs (107 to 108 atoms): 673 to 891 s each on 16 vCPUs (AMD EPYC)."]}